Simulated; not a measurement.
{"formula": "LaSc7", "space_group": "Fm-3m", "property": "orbital make-up of the electronic states", "method": {"name": "r²SCAN, with Löwdin's projections of the states", "program": "our DFT code", "known_error": "In our tests on 61 crystals, our DFT code and VASP agreed within 0.05 eV on a centre and 1 point on a share nine times in ten, but another choice of orbitals often changes a share by 10 to 60% of itself, and typically moves a centre by 0.1 eV, or by 0.3 for an early metal's d and 0.7 for a metal's p."}, "notes": ["Our DFT code projects the states on free atoms' orbitals, made orthogonal by Löwdin's method, and our own script averages over energy, so counts and shares are approximate.", "A shell's centre is the mean energy of the middle 80% of its filled states, over all its element's atoms, and its marks are the means around their 10% and 90% points. Its count includes its share of the bonds, so a formally empty shell has one too.", "Energies are from the Fermi level, and states are counted down to −12 eV, or −17 for La 5d and Sc 3d. A shell may have gaps between its marks, so its centre is a mean and needn't be a level. Weight in a distant band can pull a mark far out, and the centre too.", "Densities of states are of both spins, and are converged to about 5%, except beside narrow peaks and in dips. Those at the Fermi level are averaged over about 0.1 eV, so beside a steep edge they take in its tail.", "The rest of the states lies in shells that aren't named, such as most elements' outer s, or in no orbital, as between the atoms. Most metals' empty p shells aren't projected on, so their neighbours' counts and shares take in part of that weight.", "The d shells of La and Sc are wide enough to take in part of the neighbours' states, so their weight in the filled states and at the Fermi level can be too high.", "The f shell of La is empty in the free atom, so its count is mixed in from other states, and its weight in the filled states and at the Fermi level depends much on the projection."], "caution": "The crystal's structure or ground state is in some doubt; see the notes after the results.", "values": {"filled_shells": {"La 5d": {"electrons_per_atom": 3.2, "centre_eV": -1.11, "lower_mark_eV": -2.4, "upper_mark_eV": -0.3}, "La 4f": {"electrons_per_atom": 0.1, "centre_eV": -0.4, "lower_mark_eV": -1.2, "upper_mark_eV": -0.1}, "Sc 3d": {"electrons_per_atom": 1.8, "centre_eV": -0.8, "lower_mark_eV": -2.0, "upper_mark_eV": -0.2}}, "states_at_the_fermi_level_per_eV_per_atom": 1.44, "mean_states_per_eV_per_atom_in_ranges_from_the_fermi_level": {"−1.5 to 0 eV": 1.24, "−0.3 to 0 eV": 1.33, "0 to 0.3 eV": 1.41, "0 to 1.5 eV": 1.63}, "shares_at_the_fermi_level_percent": {"Sc 3d": 77, "La 5d": 7, "La 4f": 2, "the rest": 13}, "states_at_the_fermi_level_per_eV_per_atom_of_its_element": {"La 5d": 0.79, "La 4f": 0.28, "Sc 3d": 1.28}}, "structure": {"cell": {"a": 9.43}, "sites": [["La", "4a", 0, 0, 0], ["Sc", "4b", 0.5, 0.5, 0.5], ["Sc", "24d", 0, 0.25, 0.25]], "relaxed_in": "r²SCAN", "starting_structure": "a calculated one from the Alexandria database"}, "ground_state": {"method": "r²SCAN", "program": "our DFT code", "energy_above_hull_meV_per_atom": 101, "magnetic_order": "antiferromagnetic"}, "notes_on_the_results": {"notes": ["Within 1.5 eV of the Fermi level the density of states, per eV and atom and averaged over about 0.1 eV, is highest (2.10) at +1.10 eV. Within 1.5 eV of the Fermi level it is lowest (0.73) at the lower end of that range.", "The remaining notes are on the crystal's structure and ground state.", "DFT often gives a metal weak moments that the real one lacks, so this one's may not be real.", "In its magnetic order, a distortion strains the crystal by up to 1.3%, which is averaged out in the structure that is given."]}, "run_times": {"this_property": ["Our DFT code, r²SCAN single point with density of states, 2 runs (16 atoms, 144 k-points, 700-point k-mesh for the density of states, spin-polarised): 67 to 95 s each on 16 vCPUs (AMD EPYC)."]}}